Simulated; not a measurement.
{"formula": "Sr2Ni12P7", "space_group": "P-6", "property": "electric field gradients and quadrupole couplings", "method": {"name": "r²SCAN", "program": "our DFT code", "known_error": "In our tests on 74 crystals, 83 quadrupole couplings of various elements lay typically 10% from the measured ones, and within 25% four times in five, though small ones can be far off."}, "notes": ["The gradients are for atoms at rest. Vzz is the tensor's principal value of largest size. A coupling is the size of eQVzz/h, for the isotope's tabulated quadrupole moment Q (Stone, IAEA, INDC(NDS)-0833, 2021). A site's number counts its element's sites in the structure's order.", "The gradient at Ni1, Ni2, Ni3 and Ni4 is less sure than the known error says. In our repeats of gradients over 0.3 × 10²¹ V/m² that passed our other checks, our DFT code's and VASP's sizes differed by over a quarter at 17 of 48 sites of Ni and 12 of 44 of Ir, against 4% of all others."], "caution": "Some of these results are doubtful; see the notes after them.", "values": {"sites": {"Sr1": {"Vzz_1e21_V_per_m2": 0.58, "asymmetry": 0.0, "isotope": "87Sr", "quadrupole_coupling_size_MHz": 4.27, "highest_NQR_line_MHz": 0.711}, "Sr2": {"Vzz_1e21_V_per_m2": -0.64, "asymmetry": 0.0, "isotope": "87Sr", "quadrupole_coupling_size_MHz": 4.74, "highest_NQR_line_MHz": 0.79}, "Ni1": {"Vzz_1e21_V_per_m2": 2.47, "asymmetry": 0.85, "Vzz_axis": "at right angles to c (towards a neighbouring P)", "isotope": "61Ni", "quadrupole_coupling_size_MHz": 9.67, "highest_NQR_line_MHz": 5.39}, "Ni2": {"Vzz_1e21_V_per_m2": 1.54, "asymmetry": 0.4, "Vzz_axis": "at right angles to c", "isotope": "61Ni", "quadrupole_coupling_size_MHz": 6.04, "highest_NQR_line_MHz": 3.1}, "Ni3": {"Vzz_1e21_V_per_m2": 1.56, "asymmetry": 0.71, "Vzz_axis": "at right angles to c", "isotope": "61Ni", "quadrupole_coupling_size_MHz": 6.12, "highest_NQR_line_MHz": 3.3}, "Ni4": {"Vzz_1e21_V_per_m2": 1.34, "asymmetry": 0.38, "Vzz_axis": "along c", "isotope": "61Ni", "quadrupole_coupling_size_MHz": 5.26, "highest_NQR_line_MHz": 2.69}, "P1": {"Vzz_1e21_V_per_m2": 3.43, "asymmetry": 0.0}, "P2": {"Vzz_1e21_V_per_m2": -3.09, "asymmetry": 0.62}, "P3": {"Vzz_1e21_V_per_m2": 2.37, "asymmetry": 0.42}}}, "structure": {"cell": {"a": 9.113, "c": 3.717}, "sites": [["Sr", "1a", 0, 0, 0], ["Sr", "1d", "1/3", "2/3", 0.5], ["Ni", "3j", 0.0962, 0.3909, 0], ["Ni", "3j", 0.3962, 0.2111, 0], ["Ni", "3k", 0.0437, 0.7574, 0.5], ["Ni", "3k", 0.5529, 0.1272, 0.5], ["P", "1e", "2/3", "1/3", 0], ["P", "3j", 0.0688, 0.6314, 0], ["P", "3k", 0.2724, 0.0367, 0.5]], "relaxed_in": "r²SCAN", "starting_structure": "a calculated one from the Alexandria database"}, "ground_state": {"method": "r²SCAN", "program": "our DFT code", "energy_above_hull_meV_per_atom": 94, "magnetic_order": "none"}, "notes_on_the_results": {"notes": ["By Löwdin's projections, Ni1's d orbitals hold 8.89 electrons, and dxy + dx²−y² − (dxz + dyz)/2 − dz² is +0.09, with z along the axis of Vzz; Ni2's d orbitals hold 8.88 electrons, and dxy + dx²−y² − (dxz + dyz)/2 − dz² is +0.05, with z along the axis of Vzz; Ni3's d orbitals hold 8.89 electrons, and dxy + dx²−y² − (dxz + dyz)/2 − dz² is +0.04, with z along the axis of Vzz. These counts move charge from anions to cations, so they compare only between sites with like neighbours, and to about 0.03 electron. A positive imbalance makes Vzz more positive, but uneven p orbitals, which aren't counted, often outweigh it.", "At Sr1, Sr2, P1, P2 and P3, a coarser mesh of k-points may change the gradient by up to a quarter, or by 0.04 × 10²¹ V/m² where it is small.", "Where the asymmetry is near 1, Vzz's sign and axis say little."]}, "run_times": {"this_property": ["Our DFT code, r²SCAN single point with electric field gradients, 2 runs (21 atoms): 56 s (468 k-points) and 98 s (833 k-points) on 16 vCPUs (Intel Xeon).", "Our DFT code, r²SCAN single point (21 atoms, 468 k-points): 59 s on 16 vCPUs (Intel Xeon).", "Together these used 57 vCPU-minutes."]}}